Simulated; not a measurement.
{"formula": "Na2PuHfS4", "space_group": "P2/m", "property": "magnetic ground state among collinear orders", "method": {"name": "r²SCAN", "program": "dft", "known_error": "On compounds of Ce, Yb and the actinides in our tests, it told rightly whether a magnet has a net moment or is an antiferromagnet in 29 of 41, and gave moments to 30 of 43 that have no magnetic order."}, "notes": ["The moments are spins alone, and a site's is that within a sphere whose radius is about 0.4 of its atom's shortest bond.", "A label such as S1 counts that element's sites, in the structure's order.", "The values with spin–orbit coupling rest on a further run, with no atom moved and the spins started along c. All the others leave it out. A small change in an actinide's spin doesn't show that the coupling matters little.", "A partly filled 5f shell has several states in r²SCAN, and a calculation can end in one that is up to 0.1 eV per atom above the lowest, with another gap and another ranking of the magnetic orders. In our tests, r²SCAN's volumes for metals with moments on plutonium ran from 6% too small to 10% too large.", "The moments on plutonium are the spins alone, without the orbital moment, which opposes the spin and is usually as large or larger. The real moments on plutonium, and their order, may be quite different, and in many such metals they vanish. With five 5f electrons plutonium's real moment is about 1 μB at most, and with six it is zero, so a larger spin here doesn't mean a larger real moment.", "DFT can miss strong correlation in the 5f bands of plutonium, so the real states at the Fermi level may be quite different.", "r²SCAN can give a metal moments that are too large, or that the real one lacks, and can choose the wrong order."], "caution": "Some of these results are doubtful; see the notes after them.", "values": {"magnetic_order": "antiferromagnetic", "kind_of_order_is_decided_in_this_method": true, "net_moment_μB_per_formula_unit": 0.0, "site_moments_μB": {"Pu": [4.89, -4.89], "Hf": [0.1, -0.1, 0.0], "S1": [0.03, -0.03]}, "with_spin_orbit": {"sizes_of_spin_moments_μB": {"Pu": 4.7}}, "without_it_on_the_same_k_points": {"sizes_of_spin_moments_μB": {"Pu": 4.89}}, "list_of_orders": [{"order": "the ground state's order (spins opposed in none of the Pu–Pu pairs at 3.83 Å, half at 6.81 Å and half at 6.98 Å)", "energy_meV_per_magnetic_atom": -7.5}, {"order": "spins opposed in none of the Pu–Pu pairs at 3.83 Å, half at 6.81 Å and all at 6.98 Å", "energy_meV_per_magnetic_atom": -4.3}, {"order": "spins opposed in none of the Pu–Pu pairs at 3.83 Å, none at 6.81 Å and all at 6.98 Å", "energy_meV_per_magnetic_atom": -2.4}, {"order": "spins opposed in none of the Pu–Pu pairs at 3.83 Å, all at 6.81 Å and half at 6.98 Å", "energy_meV_per_magnetic_atom": -0.8}, {"order": "parallel spins", "energy_meV_per_magnetic_atom": 0}, {"order": "spins opposed in all of the Pu–Pu pairs at 3.83 Å, all at 6.81 Å and all at 6.98 Å", "energy_meV_per_magnetic_atom": 65}]}, "structure": {"cell": {"a": 6.793, "b": 3.83, "c": 6.988, "beta": 108.25}, "sites": [["Na", "1a", 0, 0, 0], ["Na", "1e", 0.5, 0.5, 0], ["Pu", "1f", 0, 0.5, 0.5], ["Hf", "1g", 0.5, 0, 0.5], ["S", "2m", 0.2688, 0, 0.7297], ["S", "2n", 0.2783, 0.5, 0.2788]], "relaxed_in": "r²SCAN", "starting_structure": "a calculated one from the Alexandria database"}, "ground_state": {"method": "r²SCAN", "program": "dft", "energy_above_hull_meV_per_atom": 47}, "notes_on_the_results": {"notes": ["By their coarse meshes of k-points, the list's energies can be several meV off.", "Spins are parallel out to 3.83 Å, and opposed in half of the Pu–Pu pairs at 6.79 Å and in half at 6.99 Å. The spins form (101) layers 4.0 Å apart, two up and two down.", "This is the lowest state found from 12 collinear starts. The list's distances and energies, per Pu, are from rougher runs with fewer k-points, on the structure relaxed from parallel spins. With the two compared states relaxed and with the full k-points, this state lies 6.4 meV per Pu below parallel spins. The list leaves out further states, from −0.7 up.", "Spin–orbit coupling takes the ground state's density of states at the Fermi level from 0.30 to 0.68 per eV per atom. So large a change may come from a sharp peak, and is then unreliable."]}}